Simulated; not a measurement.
{"formula": "ZrB12", "space_group": "Fm-3m", "property": "relaxed structure and ground state", "method": {"name": "r²SCAN0", "program": "dft", "in_general": "The crystal is relaxed with density functional theory in a plane-wave PAW code, using r²SCAN0, a hybrid of r²SCAN with a quarter of exact exchange, with spin. DFT starts from a learned potential's guess (PET-MAD or PET-OMat) where that lies near the starting structure, and from the starting structure too where the guess goes far. A few collinear magnetic orders are tried wherever a moment survives, and the relaxation keeps the starting symmetry unless such an order lowers it. All this is at 0 K, for perfectly ordered crystals, without zero-point energy, spin–orbit coupling, a Hubbard U or long-range dispersion forces. Here r²SCAN relaxes each crystal first and searches its magnetic orders. r²SCAN0 then relaxes it again on a coarser k-mesh, and its energy is corrected to the usual mesh by the change that r²SCAN shows between the two. In HSE06, where we tested it, that leaves an error of about 2 meV per atom in an insulator, and up to 20 in a metal. Where both functionals give a crystal no moments and a gap of over 0.15 eV, and r²SCAN shows that the coarser mesh displaces its structure, that is corrected in the same way."}, "notes": ["r²SCAN0 began from r²SCAN's result, and ran on a coarser k-mesh. Its energy is corrected to the usual mesh by the change that r²SCAN shows between the two, which in a metal leaves it uncertain by 5 to 20 meV per atom."], "values": {"volume_Å3_per_atom": 7.68, "density_g_per_cm3": 3.67, "formation_energy_eV_per_atom": -0.216, "band_gap_eV": 0.0, "magnetic_order": "none"}, "structure": {"cell": {"a": 7.365}, "sites": [["Zr", "4a", 0, 0, 0], ["B", "48i", 0.5, 0.1697, 0.1697]], "relaxed_in": "r²SCAN0", "starting_structure": "a measured one from the Crystallography Open Database", "before_relaxation": {"space_group": "Fm-3m", "cell": {"a": 7.408}, "sites": [["Zr", "4a", 0, 0, 0], ["B", "48i", 0.5, 0.1698, 0.1698]]}}, "measured": ["Measured at 293 K: a = 7.408 Å (Zeitschrift für Kristallographie - New Crystal Structures 217, 301, 2002; COD 8100741). The relaxed volume is 1.7% smaller. In the measured cell, the relaxed fractional coordinates put every atom within 0.01 Å of its measured place."], "notes_on_the_results": {"notes": ["Relaxed ZrB₁₂: space group Fm-3m, 13 atoms in the primitive cell, 7.68 Å³ per atom, 3.67 g/cm³", "Neighbours: Zr has 24 B at 2.73 Å. B has 5 B (1 at 1.67 and 4 at 1.77 Å) and 2 Zr at 2.73 Å.", "Formation energy: −0.216 eV per atom, from ω-Zr (space group P6/mmm; r²SCAN0 puts this form 18 meV per atom lower than hcp Zr) and α-rhombohedral B (space group R-3m).", "Magnetism: no moments.", "r²SCAN had relaxed the crystal to 7.77 Å³ per atom.", "Band gap (r²SCAN0): none, so it is a metal."]}, "run_times": {"this_calculation": ["r²SCAN single point, 6 runs (13 atoms): from 3 s (5×5×5 k-mesh) to 10 s (1,024 k-points) on 4 vCPUs, summing to 35 s.", "r²SCAN relaxation (13 atoms, 7×7×7 k-mesh, 5 steps): 6 s on 4 vCPUs (AMD EPYC).", "r²SCAN0 relaxation (13 atoms, 5×5×5 k-mesh, 4 steps): 50 s on 16 vCPUs (Intel Xeon).", "Together these used 16 vCPU-minutes."]}}